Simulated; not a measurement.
{"formula": "VCl3", "space_group": "P-1", "property": "effective masses", "method": {"name": "r²SCAN+U+rVV10 without spin–orbit coupling or phonons, as the bare bands' conductivity masses, averaged over each edge's carriers at 300 K", "program": "The DFT code and BoltzTraP2 26.3.1"}, "notes": ["A carrier's mass is the harmonic mean over directions.", "The distance to the next band is the least at one k-point, among the states within 0.1 eV of the edge.", "The moments are held in their order, which a real crystal may have lost at 300 K. Another order, even of nearly the same energy, can halve or double a heavy mass.", "Values are capped at 50 mₑ. A heavier mass is only rough, and the interpolation's noise can make it far too light.", "These masses can depend strongly on the U, and with the same U two codes differed by a quarter in one of our tests. Real carriers in such a crystal may hop as small polarons, which are left out.", "The remaining notes are on the crystal's structure and ground state.", "In our tests on five chlorides and bromides, the gap in r²SCAN with a U was up to 1.5 eV too narrow.", "r²SCAN+U+rVV10 can choose the wrong magnetic order, or give one to a crystal that really has none.", "With a U, an order of the d orbitals can distort a crystal far more than it really does."], "caution": "Some of these results are doubtful; see the notes after them.", "structure": {"cell": {"a": 6.045, "b": 6.046, "c": 6.729, "alpha": 64.07, "beta": 63.37, "gamma": 61.17}, "sites": [["V", "2i", 0.1708, 0.171, 0.0005], ["Cl", "2i", 0.0661, 0.4189, 0.2364], ["Cl", "2i", 0.2229, 0.9326, 0.7671], ["Cl", "2i", 0.4251, 0.7763, 0.2366]], "relaxed_in": "r²SCAN+U+rVV10 (U = 1 eV on V)", "starting_structure": "a measured one from the Crystallography Open Database"}, "values": {"electron_mass_mₑ": 13, "electron_masses_by_direction_mₑ": {"at 4° from [10−1]": 6.6, "at 16° from the normal to the ac plane": 20, "at 4° from [111]": 46}, "electron_mass_within_layers_mₑ": 18, "electron_density_of_states_mass_mₑ": 9.1, "effective_density_of_conduction_states_at_300_K_per_cm3": 6.9e+20, "distance_to_the_next_conduction_band_of_its_spin_eV": 0.0, "hole_mass_mₑ": 8.5, "hole_masses_by_direction_mₑ": {"at 5° from [1−10]": 4.2, "at 19° from the normal to the ab plane": 9.8, "at 5° from [111]": "over 50"}, "hole_mass_within_layers_mₑ": 7.8, "hole_density_of_states_mass_mₑ": 13, "effective_density_of_valence_states_at_300_K_per_cm3": 1.2e+21, "distance_to_the_next_valence_band_of_its_spin_eV": 0.0}, "ground_state": {"method": "r²SCAN+U+rVV10", "program": "dft", "energy_above_hull_meV_per_atom": 0, "magnetic_order": "antiferromagnetic"}, "notes_on_the_results": {"notes": ["Holes: 4.19 mₑ at 5° from [1−10], 9.76 at 19° from the normal to the ab plane and 100 at 5° from [111], with a harmonic mean of 8.55. Within the layers the mass runs from 4.21 mₑ along [1−10] to 53 along [110], with a harmonic mean of 7.80, or 7.76 with the heavier counted as 50. Their density-of-states mass, with all bands and valleys, is 13.4 mₑ. At the edge's own wavevector, the next band of its spin lies 0.16 eV lower. Among the states within 0.1 eV of the edge, that vertical distance falls to zero.", "The gap of these bands, 1.45 eV, is well under HSE06's, 2.85, but HSE06 can overstate the gaps of such compounds, so either may be the nearer.", "The magnetic cell is twice as large as the crystal's primitive cell. That folds the bands, so the next band can be the same one, brought from another wavevector.", "The remaining notes are on the crystal's structure and ground state.", "The crystal's relaxation began in space group R-3 with 8 atoms in the primitive cell, and didn't keep that symmetry."], "on_the_method": {"known_error": "We have no test on magnets or on bands as narrow as its electrons' and holes', whose masses depend strongly on the functional and the U, and whose real carriers often hop as small polarons."}}, "run_times": {"this_property": ["r²SCAN+U+rVV10 single point with band energies, 6 runs (16 atoms, 108 k-points, spin-polarised): from 16 s (bands at 1 k-point) to 44 s (bands at 320 k-points) on 16 vCPUs (AMD EPYC), summing to 3.2 min.", "BoltzTraP2, band interpolation and Boltzmann transport (16 atoms, 12 bands, 507 irreducible k-points): 7 s on 4 vCPUs (AMD EPYC).", "Together these used 52 vCPU-minutes."]}}